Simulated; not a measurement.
{"material": "amorphous Si₁O₀.₄₄N₁.₀₄ on GaSb", "family": "amorphous insulators on silicon, germanium and other cubic channels", "design": {"channel": "GaSb", "host": "Si", "guest": null, "share": 0.5, "nitrogen": 0.7}, "what": "one periodic stack of amorphous Si₁O₀.₄₄N₁.₀₄ and GaSb(001), with two interfaces", "formula": "Ga48N88O38Sb40Si79", "method": "A stack is periodic, with two abrupt interfaces on GaSb(001), and has no native oxide, interlayer, hydrogen or fixed charge. Both of the channel's faces end in Ga. The insulator has just enough extra anions to take the electrons of the faces' cut bonds. The insulator was melted and quenched between the faces by the learned potential PET-MAD, with every mass set to 25 u, under restraints that keep the channel whole, its back bonds free of anions, the anions apart and the film unpolarised. Then r²SCAN relaxed it for up to about eight steps at one k-point, with the channel's inner planes held, and lined up the two sides by the potentials at their atoms. The insulator's edges are medians over 5 cells of the glass alone, which PET-MAD quenched and r²SCAN relaxed. They are from PBE0 with 1/ε∞ of exact exchange, in one snapshot of PET-MAD's zero-point and 300 K vibrations. The channel's edges are HSE06's at r²SCAN's lattice, with the valence edge raised as spin–orbit coupling raises r²SCAN's. The code is our DFT code, but for the channel's lattice and spin–orbit shift and the glass's ε∞, which are VASP's.", "check_against_measurements": {"summary": "This method failed its check, against internal photoemission from one group on 12 channels and photoemission from seven groups on silicon. Between channels, a change in the insulator's conduction edge over the channel's valence edge was 0.68 eV off (root mean square), where 0.5 was allowed and predicting no change gives 0.70. A change of insulator was 0.69 eV off for electrons, against 0.64, and 0.87 for holes, against 0.92. Without silica, both were about twice as far off as predicting no change. Against internal photoemission, the conduction edges of insulators other than silica lay 0.5 eV too low on silicon, on average, and 0.5 eV too high on germanium. Barriers for holes were 0.7 eV too high on average, and Al₂O₃'s and HfO₂'s on silicon 0.9 to 2.3 eV too high. Nine of the alloy channels weren't compared, SiGe among them. The channel's gap, which the barrier for electrons subtracts, is unchecked, as are the density, the permittivity and the bonds.", "properties": {}}, "caveats": ["The potential feels no long-range field, and it sets where the ions near the interface end up, and so the interface's dipole. Melting eight pairs again in r²SCAN moved their mean barriers by up to 0.7 eV, and the standard errors leave that out.", "A stack has a gap if r²SCAN gives it over 0.3 eV at its one k-point. The others are averaged in, and the mean is unsound if they are the majority.", "By our own rule, a cell is partly crystallised if its cations' strongest Bragg peak is over half a perfect crystal's. Glassy ones have 0.15 to 0.4 of it, and some lie between.", "The hybrid's gaps of these glasses can miss those of real films by about 2 eV either way. Silica's is 9.9 eV against a measured 8.9 (Afanas'ev and Stesmans, 2000)."], "this_stack": {"electron_barrier_ev": 2.347, "hole_barrier_ev": 2.925, "r2scan_gap_at_one_k_point_ev": 0.809}, "mean_of_all_stacks": {"electron_barrier_ev": null, "hole_barrier_ev": null, "percent_with_a_gap": 20.0}, "partly_crystallised": false, "strongest_bragg_peak_of_the_cations": 0.182, "mean_atom_of_the_channel_faces": {"bonds_to_insulator_anions": 1.812, "bonds_to_insulator_cations": 0.25, "bonds_along_the_face": 0.0, "share_with_under_four_bonds": 0.312}, "largest_force_left_ev_angstrom": 0.105, "quench_ps": 13.8, "structure_from_learned_potential": {"lattice_angstrom": [[12.272, 0.0, 0.0], [0.0, 12.272, 0.0], [0.0, 0.0, 33.844]], "sites_fractional": [["Ga", 0.0053, 0.9444, 0.4822], ["Ga", 0.3168, 0.2258, 0.4779], ["Ga", 0.0273, 0.4807, 0.4477], ["Ga", 0.2224, 0.7652, 0.436], ["Ga", 0.5654, 0.0339, 0.4392], ["Ga", 0.719, 0.2456, 0.4654], ["Ga", 0.4734, 0.4811, 0.4491], ["Ga", 0.7963, 0.7766, 0.4671], ["Sb", 0.1482, 0.3519, 0.4067], ["Sb", 0.3839, 0.1271, 0.4108], ["Sb", 0.0859, 0.9015, 0.4056], ["Sb", 0.3653, 0.6259, 0.4055], ["Sb", 0.6262, 0.3755, 0.4104], ["Sb", 0.8803, 0.1411, 0.4131], ["Sb", 0.6474, 0.8579, 0.4084], ["Sb", 0.8883, 0.6257, 0.4145], ["Ga", 0.9985, 0.2512, 0.3637], ["Ga", 0.2486, 0.0024, 0.3645], ["Ga", 0.9965, 0.7476, 0.362], ["Ga", 0.2422, 0.4943, 0.3613], ["Ga", 0.5021, 0.2526, 0.3628], ["Ga", 0.7624, 0.0118, 0.366], ["Ga", 0.5028, 0.7511, 0.3632], ["Ga", 0.7555, 0.5041, 0.3654], ["Sb", 0.125, 0.125, 0.3173], ["Sb", 0.375, 0.375, 0.3173], ["Sb", 0.125, 0.625, 0.3173], ["Sb", 0.375, 0.875, 0.3173], ["Sb", 0.625, 0.125, 0.3173], ["Sb", 0.875, 0.375, 0.3173], ["Sb", 0.625, 0.625, 0.3173], ["Sb", 0.875, 0.875, 0.3173], ["Ga", 0.0, 0.0, 0.272], ["Ga", 0.25, 0.25, 0.272], ["Ga", 0.0, 0.5, 0.272], ["Ga", 0.25, 0.75, 0.272], ["Ga", 0.5, 0.0, 0.272], ["Ga", 0.75, 0.25, 0.272], ["Ga", 0.5, 0.5, 0.272], ["Ga", 0.75, 0.75, 0.272], ["Sb", 0.125, 0.375, 0.2266], ["Sb", 0.375, 0.125, 0.2266], ["Sb", 0.125, 0.875, 0.2266], ["Sb", 0.375, 0.625, 0.2266], ["Sb", 0.625, 0.375, 0.2266], ["Sb", 0.875, 0.125, 0.2266], ["Sb", 0.625, 0.875, 0.2266], ["Sb", 0.875, 0.625, 0.2266], ["Ga", 0.0, 0.25, 0.1813], ["Ga", 0.25, 0.0, 0.1813], ["Ga", 0.0, 0.75, 0.1813], ["Ga", 0.25, 0.5, 0.1813], ["Ga", 0.5, 0.25, 0.1813], ["Ga", 0.75, 0.0, 0.1813], ["Ga", 0.5, 0.75, 0.1813], ["Ga", 0.75, 0.5, 0.1813], ["Sb", 0.125, 0.125, 0.136], ["Sb", 0.375, 0.375, 0.136], ["Sb", 0.125, 0.625, 0.136], ["Sb", 0.375, 0.875, 0.136], ["Sb", 0.625, 0.125, 0.136], ["Sb", 0.875, 0.375, 0.136], ["Sb", 0.625, 0.625, 0.136], ["Sb", 0.875, 0.875, 0.136], ["Ga", 0.0035, 0.0021, 0.0915], ["Ga", 0.2473, 0.2536, 0.0898], ["Ga", 0.9961, 0.5083, 0.0897], ["Ga", 0.2522, 0.7453, 0.0901], ["Ga", 0.4984, 0.007, 0.0911], ["Ga", 0.7486, 0.2509, 0.0927], ["Ga", 0.4991, 0.5036, 0.0902], ["Ga", 0.7487, 0.7486, 0.0911], ["Sb", 0.1311, 0.3916, 0.0457], ["Sb", 0.3825, 0.1372, 0.0438], ["Sb", 0.1206, 0.8716, 0.0473], ["Sb", 0.3842, 0.632, 0.043], ["Sb", 0.6364, 0.3822, 0.048], ["Sb", 0.88, 0.1377, 0.0477], ["Sb", 0.6276, 0.8826, 0.0487], ["Sb", 0.8675, 0.6302, 0.0423], ["Ga", 0.9799, 0.2882, 0.0052], ["Ga", 0.2956, 0.9577, 0.0166], ["Ga", 0.968, 0.7811, 0.9995], ["Ga", 0.2751, 0.495, 0.9968], ["Ga", 0.5062, 0.2772, 0.0012], ["Ga", 0.7908, 0.9733, 0.0125], ["Ga", 0.4957, 0.781, 0.9993], ["Ga", 0.7574, 0.4911, 0.9947], ["Si", 0.3035, 0.6711, 0.6198], ["N", 0.3146, 0.374, 0.7271], ["Si", 0.8516, 0.4793, 0.7466], ["N", 0.1154, 0.6893, 0.8922], ["N", 0.3385, 0.5491, 0.7837], ["O", 0.4909, 0.955, 0.8822], ["O", 0.4007, 0.3501, 0.4779], ["Si", 0.3775, 0.2497, 0.7368], ["N", 0.8221, 0.8609, 0.5761], ["N", 0.802, 0.0698, 0.5415], ["N", 0.8322, 0.1918, 0.8259], ["N", 0.964, 0.674, 0.5849], ["Si", 0.018, 0.1311, 0.5843], ["N", 0.2246, 0.5491, 0.9471], ["O", 0.7634, 0.7164, 0.7917], ["Si", 0.6583, 0.5345, 0.6289], ["Si", 0.8496, 0.8758, 0.9298], ["N", 0.2562, 0.3508, 0.8321], ["N", 0.0221, 0.0271, 0.7573], ["N", 0.0395, 0.229, 0.8047], ["N", 0.6345, 0.6645, 0.892], ["N", 0.2349, 0.7295, 0.6608], ["Si", 0.3655, 0.1474, 0.8114], ["N", 0.4538, 0.532, 0.9283], ["N", 0.2425, 0.9272, 0.7082], ["Si", 0.6059, 0.1119, 0.5954], ["Si", 0.2674, 0.6367, 0.6975], ["Si", 0.1647, 0.2924, 0.8003], ["N", 0.8302, 0.8015, 0.7332], ["Si", 0.3471, 0.7983, 0.5525], ["N", 0.9733, 0.8933, 0.9032], ["O", 0.3371, 0.0429, 0.9263], ["Si", 0.9113, 0.2582, 0.7887], ["N", 0.5049, 0.1577, 0.628], ["N", 0.6067, 0.8866, 0.777], ["N", 0.5652, 0.12, 0.9073], ["Si", 0.9539, 0.0897, 0.7191], ["Si", 0.2844, 0.0601, 0.6958], ["N", 0.3759, 0.7951, 0.7827], ["Si", 0.7473, 0.009, 0.4989], ["O", 0.4378, 0.0313, 0.8027], ["Si", 0.9493, 0.4945, 0.8734], ["N", 0.3301, 0.0287, 0.5904], ["O", 0.8894, 0.4938, 0.5523], ["Si", 0.2877, 0.2793, 0.8761], ["Si", 0.6698, 0.6069, 0.7822], ["N", 0.8857, 0.1996, 0.7413], ["N", 0.2563, 0.1519, 0.657], ["Si", 0.6198, 0.9995, 0.8871], ["Si", 0.8242, 0.475, 0.5939], ["N", 0.7313, 0.3021, 0.5193], ["Si", 0.9717, 0.4362, 0.6669], ["O", 0.8677, 0.7638, 0.6566], ["O", 0.8057, 0.7489, 0.932], ["Si", 0.0781, 0.1888, 0.9229], ["Si", 0.5069, 0.7953, 0.7635], ["N", 0.9467, 0.0321, 0.61], ["N", 0.023, 0.0014, 0.8276], ["Si", 0.2447, 0.5921, 0.5423], ["N", 0.5371, 0.0448, 0.5586], ["Si", 0.0264, 0.9957, 0.651], ["Si", 0.02, 0.0081, 0.8773], ["N", 0.8157, 0.9657, 0.7903], ["Si", 0.8923, 0.8539, 0.6909], ["N", 0.9311, 0.2313, 0.5629], ["N", 0.6887, 0.4385, 0.59], ["Si", 0.9518, 0.3864, 0.9349], ["O", 0.3637, 0.5627, 0.6387], ["O", 0.4795, 0.5259, 0.5001], ["N", 0.7904, 0.5791, 0.6258], ["Si", 0.6312, 0.4411, 0.7191], ["N", 0.5749, 0.7344, 0.9558], ["N", 0.8075, 0.7224, 0.5205], ["Si", 0.8067, 0.2795, 0.7096], ["Si", 0.5698, 0.0158, 0.7987], ["N", 0.5538, 0.305, 0.9477], ["O", 0.6127, 0.3479, 0.8753], ["N", 0.2167, 0.8475, 0.5605], ["N", 0.0088, 0.84, 0.5246], ["Si", 0.0978, 0.6063, 0.9342], ["Si", 0.2107, 0.0053, 0.9243], ["N", 0.0291, 0.2841, 0.9534], ["N", 0.6849, 0.3149, 0.7292], ["N", 0.9702, 0.1334, 0.8943], ["N", 0.416, 0.0337, 0.6759], ["N", 0.0477, 0.4616, 0.5008], ["Si", 0.4344, 0.0747, 0.8946], ["N", 0.3434, 0.3717, 0.9079], ["N", 0.5907, 0.4789, 0.6721], ["N", 0.9202, 0.3974, 0.6212], ["O", 0.6345, 0.0656, 0.6876], ["Si", 0.0893, 0.0975, 0.7978], ["O", 0.2255, 0.6093, 0.5899], ["N", 0.7213, 0.532, 0.7442], ["N", 0.8568, 0.9972, 0.6899], ["N", 0.3936, 0.7584, 0.5986], ["O", 0.6787, 0.2227, 0.5811], ["Si", 0.0176, 0.483, 0.7906], ["Si", 0.5714, 0.6053, 0.9347], ["N", 0.1248, 0.4066, 0.7679], ["N", 0.1799, 0.2588, 0.5091], ["N", 0.5619, 0.6368, 0.6305], ["Si", 0.7216, 0.806, 0.5459], ["O", 0.2481, 0.7234, 0.7358], ["O", 0.1719, 0.2374, 0.8938], ["O", 0.6617, 0.5263, 0.9557], ["N", 0.0481, 0.7191, 0.9592], ["Si", 0.4188, 0.4213, 0.5207], ["N", 0.0288, 0.878, 0.6823], ["N", 0.0795, 0.2328, 0.6125], ["Si", 0.1328, 0.7821, 0.5256], ["N", 0.2774, 0.4612, 0.5296], ["Si", 0.0132, 0.5471, 0.5432], ["Si", 0.2, 0.9685, 0.5855], ["Si", 0.1534, 0.6232, 0.85], ["N", 0.4987, 0.2267, 0.7138], ["N", 0.9427, 0.5848, 0.7611], ["O", 0.1833, 0.54, 0.7066], ["N", 0.8735, 0.4071, 0.7026], ["O", 0.8702, 0.3965, 0.9753], ["O", 0.1833, 0.8805, 0.9363], ["Si", 0.3939, 0.4899, 0.742], ["O", 0.5655, 0.6772, 0.767], ["Si", 0.3967, 0.0325, 0.5448], ["N", 0.7203, 0.0437, 0.617], ["N", 0.6559, 0.0272, 0.8397], ["O", 0.8485, 0.9398, 0.4762], ["Si", 0.6308, 0.3455, 0.5565], ["N", 0.4342, 0.2388, 0.7824], ["Si", 0.7188, 0.5903, 0.864], ["Si", 0.7555, 0.0726, 0.6654], ["N", 0.2777, 0.5557, 0.864], ["N", 0.9108, 0.3566, 0.8864], ["N", 0.4981, 0.3541, 0.5519], ["N", 0.7089, 0.9113, 0.9122], ["N", 0.1225, 0.0659, 0.5611], ["Si", 0.7977, 0.2092, 0.5481], ["Si", 0.5822, 0.2425, 0.7621], ["N", 0.0471, 0.1137, 0.6809], ["N", 0.315, 0.0997, 0.5132], ["Si", 0.177, 0.4114, 0.7201], ["Si", 0.9556, 0.9406, 0.7904], ["Si", 0.6752, 0.773, 0.9227], ["Si", 0.9068, 0.6544, 0.6318], ["Si", 0.5258, 0.1383, 0.6786], ["N", 0.6502, 0.534, 0.8249], ["O", 0.0851, 0.4199, 0.5674], ["O", 0.2931, 0.145, 0.7314], ["N", 0.453, 0.8451, 0.7189], ["N", 0.6675, 0.9008, 0.5125], ["Si", 0.2859, 0.6826, 0.7865], ["N", 0.6685, 0.0975, 0.4726], ["O", 0.1379, 0.0926, 0.9501], ["Si", 0.4794, 0.5673, 0.6641], ["Si", 0.8669, 0.2246, 0.8767], ["O", 0.755, 0.2122, 0.9046], ["Si", 0.3308, 0.4723, 0.8276], ["Si", 0.5832, 0.4065, 0.833], ["O", 0.1998, 0.8099, 0.4856], ["N", 0.2217, 0.1536, 0.8006], ["Si", 0.3695, 0.1049, 0.6289], ["N", 0.1182, 0.6408, 0.5284], ["O", 0.6209, 0.3231, 0.7999], ["N", 0.4011, 0.5926, 0.7071], ["Si", 0.1733, 0.1199, 0.5174], ["Si", 0.749, 0.0887, 0.8087], ["N", 0.3722, 0.1676, 0.8626], ["O", 0.9842, 0.5709, 0.6611], ["N", 0.5977, 0.7942, 0.568], ["Si", 0.4493, 0.393, 0.9399], ["N", 0.5558, 0.8653, 0.6421], ["Si", 0.3224, 0.8419, 0.7371], ["Si", 0.8247, 0.9955, 0.5863], ["Si", 0.0022, 0.3296, 0.5901], ["N", 0.8998, 0.3986, 0.7856], ["O", 0.9684, 0.8054, 0.7905], ["Si", 0.7441, 0.8585, 0.7708], ["Si", 0.5557, 0.9099, 0.5421], ["O", 0.3345, 0.6827, 0.5285], ["Si", 0.6243, 0.2473, 0.9083], ["O", 0.5192, 0.4482, 0.7464], ["N", 0.8816, 0.9031, 0.9785], ["Si", 0.5322, 0.7621, 0.6109], ["O", 0.3891, 0.8795, 0.9896], ["Si", 0.914, 0.772, 0.5526], ["Si", 0.1654, 0.8546, 0.6703], ["Si", 0.3163, 0.5156, 0.9101], ["N", 0.8461, 0.5777, 0.8665], ["N", 0.1752, 0.6982, 0.8109], ["N", 0.0986, 0.3525, 0.6813], ["N", 0.152, 0.9474, 0.6322], ["N", 0.6426, 0.1175, 0.7746], ["O", 0.1547, 0.0139, 0.8813], ["N", 0.0507, 0.5192, 0.8381], ["Si", 0.8956, 0.714, 0.7675], ["O", 0.7953, 0.2002, 0.6704], ["O", 0.4562, 0.4384, 0.8358], ["Si", 0.0805, 0.8023, 0.9198], ["N", 0.0067, 0.5074, 0.9212], ["Si", 0.1237, 0.2206, 0.6595], ["Si", 0.1556, 0.3883, 0.5215], ["O", 0.0939, 0.0637, 0.4846], ["O", 0.3933, 0.3877, 0.9858], ["Si", 0.4846, 0.9096, 0.6769], ["N", 0.4222, 0.8969, 0.53]]}, "structure_after_r2scan": {"lattice_angstrom": [[12.272, 0.0, 0.0], [0.0, 12.272, 0.0], [0.0, 0.0, 33.844]], "sites_fractional": [["Ga", 0.0032, 0.9186, 0.4804], ["Ga", 0.3218, 0.2003, 0.4761], ["Ga", 0.0319, 0.4647, 0.44], ["Ga", 0.2287, 0.7493, 0.4346], ["Ga", 0.5682, 0.016, 0.4369], ["Ga", 0.7256, 0.2293, 0.4627], ["Ga", 0.4739, 0.4676, 0.4478], ["Ga", 0.8021, 0.7559, 0.4682], ["Sb", 0.1575, 0.339, 0.4018], ["Sb", 0.3899, 0.1141, 0.4091], ["Sb", 0.0962, 0.8871, 0.4052], ["Sb", 0.371, 0.6161, 0.4048], ["Sb", 0.6271, 0.3646, 0.4106], ["Sb", 0.8882, 0.1333, 0.4163], ["Sb", 0.654, 0.8434, 0.407], ["Sb", 0.8919, 0.6167, 0.4138], ["Ga", 0.9939, 0.2469, 0.363], ["Ga", 0.2477, 0.0001, 0.3636], ["Ga", 0.9957, 0.7444, 0.361], ["Ga", 0.2421, 0.4933, 0.3598], ["Ga", 0.5003, 0.2499, 0.3622], ["Ga", 0.7645, 0.0108, 0.3668], ["Ga", 0.5026, 0.7497, 0.3626], ["Ga", 0.7511, 0.4992, 0.3653], ["Sb", 0.125, 0.125, 0.3173], ["Sb", 0.375, 0.375, 0.3173], ["Sb", 0.125, 0.625, 0.3173], ["Sb", 0.375, 0.875, 0.3173], ["Sb", 0.625, 0.125, 0.3173], ["Sb", 0.875, 0.375, 0.3173], ["Sb", 0.625, 0.625, 0.3173], ["Sb", 0.875, 0.875, 0.3173], ["Ga", 0.0, 0.0, 0.272], ["Ga", 0.25, 0.25, 0.272], ["Ga", 0.0, 0.5, 0.272], ["Ga", 0.25, 0.75, 0.272], ["Ga", 0.5, 0.0, 0.272], ["Ga", 0.75, 0.25, 0.272], ["Ga", 0.5, 0.5, 0.272], ["Ga", 0.75, 0.75, 0.272], ["Sb", 0.125, 0.375, 0.2266], ["Sb", 0.375, 0.125, 0.2266], ["Sb", 0.125, 0.875, 0.2266], ["Sb", 0.375, 0.625, 0.2266], ["Sb", 0.625, 0.375, 0.2266], ["Sb", 0.875, 0.125, 0.2266], ["Sb", 0.625, 0.875, 0.2266], ["Sb", 0.875, 0.625, 0.2266], ["Ga", 0.0, 0.25, 0.1813], ["Ga", 0.25, 0.0, 0.1813], ["Ga", 0.0, 0.75, 0.1813], ["Ga", 0.25, 0.5, 0.1813], ["Ga", 0.5, 0.25, 0.1813], ["Ga", 0.75, 0.0, 0.1813], ["Ga", 0.5, 0.75, 0.1813], ["Ga", 0.75, 0.5, 0.1813], ["Sb", 0.125, 0.125, 0.136], ["Sb", 0.375, 0.375, 0.136], ["Sb", 0.125, 0.625, 0.136], ["Sb", 0.375, 0.875, 0.136], ["Sb", 0.625, 0.125, 0.136], ["Sb", 0.875, 0.375, 0.136], ["Sb", 0.625, 0.625, 0.136], ["Sb", 0.875, 0.875, 0.136], ["Ga", 0.0039, 0.0005, 0.0912], ["Ga", 0.2468, 0.2529, 0.0898], ["Ga", 0.9951, 0.5079, 0.0894], ["Ga", 0.2504, 0.7455, 0.0895], ["Ga", 0.4992, 0.0053, 0.091], ["Ga", 0.7484, 0.2502, 0.0927], ["Ga", 0.4981, 0.5037, 0.0901], ["Ga", 0.7485, 0.7477, 0.0907], ["Sb", 0.1264, 0.3869, 0.0446], ["Sb", 0.379, 0.1324, 0.0435], ["Sb", 0.1163, 0.8681, 0.0454], ["Sb", 0.3783, 0.6258, 0.0419], ["Sb", 0.6321, 0.3787, 0.0475], ["Sb", 0.8742, 0.1302, 0.0469], ["Sb", 0.6214, 0.8756, 0.0472], ["Sb", 0.8627, 0.6248, 0.0412], ["Ga", 0.9771, 0.2773, 0.0057], ["Ga", 0.2915, 0.9548, 0.0156], ["Ga", 0.9648, 0.7727, 0.9984], ["Ga", 0.2691, 0.4862, 0.9955], ["Ga", 0.5009, 0.2717, 0.0015], ["Ga", 0.7855, 0.9648, 0.0111], ["Ga", 0.4877, 0.7729, 0.9981], ["Ga", 0.7496, 0.4832, 0.9933], ["Si", 0.2965, 0.646, 0.6177], ["N", 0.3042, 0.3521, 0.7254], ["Si", 0.8417, 0.4611, 0.745], ["N", 0.1045, 0.6723, 0.89], ["N", 0.3272, 0.5275, 0.7817], ["O", 0.4794, 0.9394, 0.8824], ["O", 0.4021, 0.3286, 0.4764], ["Si", 0.3668, 0.2274, 0.7356], ["N", 0.8091, 0.8478, 0.5749], ["N", 0.7945, 0.0522, 0.5402], ["N", 0.8211, 0.1754, 0.825], ["N", 0.9567, 0.6815, 0.5925], ["Si", 0.0117, 0.1102, 0.5825], ["N", 0.2159, 0.5363, 0.9453], ["O", 0.7513, 0.6958, 0.7917], ["Si", 0.6543, 0.5155, 0.6273], ["Si", 0.8404, 0.8616, 0.9295], ["N", 0.2451, 0.3323, 0.8313], ["N", 0.0112, 0.0069, 0.7565], ["N", 0.0292, 0.2097, 0.8025], ["N", 0.6269, 0.6506, 0.8908], ["N", 0.2271, 0.7059, 0.6584], ["Si", 0.3545, 0.1286, 0.811], ["N", 0.4442, 0.5179, 0.9258], ["N", 0.2338, 0.9036, 0.7058], ["Si", 0.5969, 0.0931, 0.5939], ["Si", 0.2582, 0.6143, 0.6955], ["Si", 0.1539, 0.274, 0.7994], ["N", 0.8205, 0.7877, 0.735], ["Si", 0.3381, 0.7743, 0.5504], ["N", 0.9626, 0.8768, 0.9016], ["O", 0.3247, 0.0288, 0.926], ["Si", 0.9003, 0.2393, 0.7874], ["N", 0.4945, 0.136, 0.6265], ["N", 0.5948, 0.8673, 0.7775], ["N", 0.5533, 0.1052, 0.907], ["Si", 0.9446, 0.0706, 0.7181], ["Si", 0.274, 0.038, 0.6942], ["N", 0.3641, 0.7728, 0.781], ["Si", 0.7431, 0.99, 0.4973], ["O", 0.4264, 0.0116, 0.8029], ["Si", 0.9392, 0.4764, 0.8725], ["N", 0.3216, 0.003, 0.5894], ["O", 0.8893, 0.488, 0.5497], ["Si", 0.2765, 0.2628, 0.8757], ["Si", 0.6586, 0.5872, 0.7812], ["N", 0.8756, 0.1803, 0.74], ["N", 0.2469, 0.1289, 0.6552], ["Si", 0.6083, 0.9841, 0.8872], ["Si", 0.8231, 0.4639, 0.5916], ["N", 0.7274, 0.2858, 0.5178], ["Si", 0.9624, 0.4199, 0.6656], ["O", 0.8446, 0.7436, 0.6611], ["O", 0.7962, 0.7346, 0.9318], ["Si", 0.0662, 0.1729, 0.9225], ["Si", 0.4961, 0.7757, 0.7631], ["N", 0.9386, 0.0138, 0.6085], ["N", 0.0129, 0.9838, 0.827], ["Si", 0.2351, 0.566, 0.5404], ["N", 0.5302, 0.0222, 0.5573], ["Si", 0.016, 0.9742, 0.6496], ["Si", 0.0097, 0.9925, 0.8765], ["N", 0.8047, 0.9483, 0.7911], ["Si", 0.8804, 0.8371, 0.6919], ["N", 0.9242, 0.2113, 0.5616], ["N", 0.688, 0.423, 0.5872], ["Si", 0.9416, 0.3712, 0.9346], ["O", 0.3593, 0.539, 0.6359], ["O", 0.4739, 0.5083, 0.4993], ["N", 0.7849, 0.5628, 0.6244], ["Si", 0.6219, 0.4205, 0.7178], ["N", 0.5636, 0.7224, 0.954], ["N", 0.8035, 0.703, 0.5217], ["Si", 0.797, 0.2605, 0.7084], ["Si", 0.5581, 0.9975, 0.7989], ["N", 0.5454, 0.2927, 0.9469], ["O", 0.6024, 0.3304, 0.8739], ["N", 0.2079, 0.8241, 0.5579], ["N", 0.9994, 0.8183, 0.5242], ["Si", 0.0882, 0.5913, 0.9327], ["Si", 0.1988, 0.9893, 0.9235], ["N", 0.0181, 0.2682, 0.953], ["N", 0.6744, 0.2941, 0.7276], ["N", 0.9593, 0.1179, 0.8931], ["N", 0.4067, 0.0118, 0.6747], ["N", 0.0465, 0.4278, 0.4927], ["Si", 0.4229, 0.0588, 0.8948], ["N", 0.334, 0.3567, 0.9066], ["N", 0.5848, 0.4584, 0.6703], ["N", 0.9193, 0.3852, 0.6181], ["O", 0.6257, 0.047, 0.6864], ["Si", 0.079, 0.0785, 0.7968], ["O", 0.2197, 0.582, 0.5878], ["N", 0.7103, 0.5121, 0.7431], ["N", 0.8481, 0.9801, 0.6891], ["N", 0.3861, 0.7321, 0.5957], ["O", 0.6697, 0.2043, 0.5791], ["Si", 0.0073, 0.4646, 0.7893], ["Si", 0.5605, 0.5928, 0.9334], ["N", 0.1146, 0.3872, 0.7667], ["N", 0.1801, 0.2315, 0.5039], ["N", 0.5557, 0.6162, 0.629], ["Si", 0.7146, 0.7875, 0.5445], ["O", 0.2385, 0.7008, 0.7337], ["O", 0.1605, 0.2222, 0.8935], ["O", 0.65, 0.5137, 0.9547], ["N", 0.038, 0.7044, 0.9573], ["Si", 0.4156, 0.4009, 0.5186], ["N", 0.0172, 0.8561, 0.6808], ["N", 0.0726, 0.212, 0.611], ["Si", 0.1194, 0.7541, 0.5252], ["N", 0.2708, 0.4371, 0.5259], ["Si", 0.0131, 0.5034, 0.5334], ["Si", 0.1905, 0.9445, 0.5838], ["Si", 0.1414, 0.604, 0.8482], ["N", 0.4883, 0.2047, 0.7126], ["N", 0.9314, 0.5673, 0.7601], ["O", 0.174, 0.5181, 0.7047], ["N", 0.8624, 0.3881, 0.7006], ["O", 0.8615, 0.3863, 0.9747], ["O", 0.1732, 0.863, 0.9335], ["Si", 0.3834, 0.4681, 0.7401], ["O", 0.5549, 0.6574, 0.7656], ["Si", 0.3908, 0.008, 0.5445], ["N", 0.7113, 0.0279, 0.616], ["N", 0.6434, 0.0109, 0.8396], ["O", 0.8449, 0.9192, 0.4753], ["Si", 0.6274, 0.3286, 0.5546], ["N", 0.4235, 0.2163, 0.7809], ["Si", 0.708, 0.5723, 0.863], ["Si", 0.7465, 0.0552, 0.6644], ["N", 0.2672, 0.5387, 0.8619], ["N", 0.9, 0.3399, 0.8861], ["N", 0.4943, 0.3358, 0.5507], ["N", 0.6993, 0.8968, 0.9116], ["N", 0.1168, 0.0455, 0.5594], ["Si", 0.7905, 0.191, 0.5463], ["Si", 0.5712, 0.2214, 0.7609], ["N", 0.0379, 0.0927, 0.6796], ["N", 0.3136, 0.0767, 0.5124], ["Si", 0.1667, 0.39, 0.719], ["Si", 0.9443, 0.922, 0.7904], ["Si", 0.6662, 0.7586, 0.922], ["Si", 0.8969, 0.6437, 0.6343], ["Si", 0.5158, 0.1171, 0.6771], ["N", 0.6388, 0.5149, 0.8239], ["O", 0.0771, 0.3909, 0.5608], ["O", 0.2822, 0.1228, 0.7298], ["N", 0.4453, 0.8242, 0.7179], ["N", 0.6609, 0.8828, 0.5108], ["Si", 0.2743, 0.6603, 0.7848], ["N", 0.6703, 0.0816, 0.47], ["O", 0.1247, 0.0753, 0.9494], ["Si", 0.4729, 0.5452, 0.6621], ["Si", 0.8558, 0.2085, 0.8761], ["O", 0.7437, 0.1944, 0.9035], ["Si", 0.3199, 0.453, 0.8262], ["Si", 0.5724, 0.3875, 0.8316], ["O", 0.1782, 0.7719, 0.4831], ["N", 0.2113, 0.1353, 0.7995], ["Si", 0.3601, 0.081, 0.6277], ["N", 0.1036, 0.6101, 0.5285], ["O", 0.6087, 0.3046, 0.798], ["N", 0.3916, 0.5695, 0.7046], ["Si", 0.172, 0.0946, 0.5152], ["Si", 0.7376, 0.0712, 0.8086], ["N", 0.3606, 0.1503, 0.8621], ["O", 0.972, 0.5544, 0.6631], ["N", 0.59, 0.7721, 0.5657], ["Si", 0.44, 0.3795, 0.9387], ["N", 0.5421, 0.8445, 0.6394], ["Si", 0.3133, 0.8189, 0.7351], ["Si", 0.8151, 0.98, 0.5852], ["Si", 0.9966, 0.3081, 0.5885], ["N", 0.8906, 0.3795, 0.7834], ["O", 0.9569, 0.7866, 0.7917], ["Si", 0.7327, 0.8413, 0.7718], ["Si", 0.5488, 0.8876, 0.5401], ["O", 0.32, 0.66, 0.5256], ["Si", 0.6134, 0.2321, 0.9078], ["O", 0.5085, 0.4267, 0.7441], ["N", 0.8756, 0.8933, 0.977], ["Si", 0.524, 0.74, 0.6084], ["O", 0.3844, 0.8752, 0.989], ["Si", 0.9065, 0.7572, 0.5558], ["Si", 0.1541, 0.8311, 0.6683], ["Si", 0.3065, 0.5012, 0.9084], ["N", 0.8353, 0.5576, 0.864], ["N", 0.1607, 0.6742, 0.8075], ["N", 0.0889, 0.3316, 0.68], ["N", 0.1406, 0.924, 0.6303], ["N", 0.6315, 0.0977, 0.7741], ["O", 0.144, 0.0007, 0.8803], ["N", 0.04, 0.4993, 0.8369], ["Si", 0.8842, 0.6963, 0.7681], ["O", 0.7874, 0.1825, 0.6689], ["O", 0.4451, 0.4179, 0.8337], ["Si", 0.0697, 0.7856, 0.9176], ["N", 0.9981, 0.4908, 0.9199], ["Si", 0.1149, 0.1993, 0.6584], ["Si", 0.1546, 0.3591, 0.5153], ["O", 0.0966, 0.0343, 0.4827], ["O", 0.3864, 0.3785, 0.9847], ["Si", 0.4746, 0.8869, 0.6755], ["N", 0.4148, 0.8732, 0.5286]]}, "definitions": "The barrier for holes is the channel's valence edge less the insulator's, and that for electrons is the insulator's conduction edge less the channel's. By our own rule, the glass's valence edge passes over one filled level for every 20 anions, which in oxides usually puts it 0.2 to 0.7 eV under the highest, and with nitrogen can put it further. Its conduction edge passes over up to as many empty levels that are spread over fewer than ten atoms.", "notes_on_the_results": {"why_null": "Most of this design's stacks have no gap, so charge can cross their interfaces and pin the line-up. The mean barriers are left null, as are those of each stack with no gap."}, "run_times": ["r²SCAN and HSE06 on the channel's crystal in our DFT code (8 atoms): 64 s on 16 vCPUs (AMD EPYC).", "melt, quench and vibrations of the glass with PET-MAD, 6 runs (129 atoms): 2,822 to 3,154 s each on 4 vCPUs (AMD EPYC).", "r²SCAN relaxation of the glass in our DFT code, 5 runs (129 atoms): 83 to 142 s each on 16 vCPUs (AMD EPYC, Intel Xeon).", "levels of the glass in our DFT code, once with HSE06 and twice with dielectric-dependent PBE0, 5 runs (129 atoms): 141 to 441 s each on 16 vCPUs (AMD EPYC, Intel Xeon).", "r²SCAN relaxation of the glass in our DFT code, with no result: 363 s on 16 vCPUs (Intel Xeon).", "melt and quench of the insulator on the channel with PET-MAD, 10 runs (293 atoms): 664 to 1,988 s each on 16 vCPUs (AMD EPYC, Intel Xeon).", "r²SCAN relaxation of the stack in our DFT code, 10 runs (293 atoms): 359 to 579 s each on 16 vCPUs (AMD EPYC, Intel Xeon)."]}